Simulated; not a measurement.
{"formula": "Ba3Ga4Ge4", "space_group": "C2/m", "property": "plasma frequency and Fermi velocity", "method": {"name": "r²SCAN", "program": "The DFT code and BoltzTraP2 26.3.1", "known_error": "In our tests on 28 metals, its plasma frequencies missed the measured ones by 13% in the median and were mostly too high, most of all in the magnets Fe and FeSn, at 1.7 and 2.6 times the measured."}, "notes": ["BoltzTraP2 interpolated the bands from 1569 irreducible k-points. The sums over the Fermi surface are at 300 K, without spin–orbit coupling. The plasma frequency is Drude's, unscreened. All electrons are taken to have one mean free path λ, which isn't calculated. Correlations that make electrons heavier are left out."], "values": {"plasma_frequency_eV": 2.85, "rms_fermi_velocity_1e5_m_per_s": 5.6, "resistivity_times_mean_free_path_1e-16_ohm_m2": 36.8, "lowest_plasma_frequency_eV": 2.16, "highest_plasma_frequency_eV": 3.5, "resistivity_times_mean_free_path_along_best_axis_1e-16_ohm_m2": 28.8, "resistivity_times_mean_free_path_along_worst_axis_1e-16_ohm_m2": 52.4}, "structure": {"cell": {"a": 25.682, "b": 4.369, "c": 5.136, "beta": 100.1}, "sites": [["Ba", "2a", 0, 0, 0], ["Ba", "4i", 0.3509, 0, 0.8796], ["Ga", "4i", 0.0968, 0, 0.5169], ["Ga", "4i", 0.2479, 0, 0.2651], ["Ge", "4i", 0.1968, 0, 0.6886], ["Ge", "4i", 0.4509, 0, 0.406]], "relaxed_in": "r²SCAN", "starting_structure": "a calculated one from the Alexandria database"}, "ground_state": {"method": "r²SCAN", "program": "dft", "energy_above_hull_meV_per_atom": 43, "magnetic_order": "none"}, "notes_on_the_results": {"notes": ["The plasma frequency is 3.50 eV at 3° from c, 2.73 along b and 2.16 at 3° from the normal to the bc plane, with a root mean square of 2.85. On their own k-mesh, these sums have 0.26 states per eV and atom at the Fermi level.", "The resistivity times λ is 28.8 × 10⁻¹⁶ Ω m² at 2° from c, 36.1 along b and 52.4 at 2° from the normal to the bc plane, with a harmonic mean of 36.8."]}, "run_times": {"this_property": ["r²SCAN single point with band energies, 7 runs (11 atoms, 160 k-points): from 12 s (bands at 85 k-points) to 71 s (bands at 1,569 k-points) on 16 vCPUs (AMD EPYC), summing to 4.0 min.", "BoltzTraP2, band interpolation and Boltzmann transport, 4 runs (11 atoms, 5 bands): from 4 s (85 irreducible k-points) to 10 s (1,569 irreducible k-points) on 4 vCPUs (AMD EPYC), summing to 23 s.", "Together these used 66 vCPU-minutes."]}}